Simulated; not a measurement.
{"series": "recombinative desorption, as the face changes (reaction: F* + H* → HF(g); crystal: 4H-SiC; cover of the other sites: H; site: an atom of a step's edge and a top atom bonded to it)", "what_changes": "the face", "about": "These values are gathered from the members' own records, and the series may have further members that aren't given here. A pair of members is compared in the methods that have both. The methods disagree on it if two put it in opposite orders, each by more than any stated margin, and it's otherwise too close to tell if one is within that margin. Signs are counted likewise. A percentage is null where the mean size is within the margin. Agreement between methods doesn't show that they're right.", "quantities": [{"quantity": "the barrier from the lowest earlier minimum on the surface to the saddle, in eV", "methods_and_checks": ["Plane-wave PAW DFT on slabs in the DFT code, with no zero-point terms. A learned potential proposed the structures, r²SCAN+rVV10 converged them, and any other method is a single point on those. This sort of step missed our check against measurements. Against 6 measured barriers to the desorption of H₂ from Si, Ge and diamond, and of HCl and HBr from Ge, with zero-point terms added and the lowest of our mechanisms for each, r²SCAN+rVV10 was off by 0.33 eV on average (15% of their mean size), and too high in 4. On the same structures the error was 0.34 eV (15%) in HSE06-D3(BJ), 0.43 eV (19%) in rev-vdW-DF2, 0.49 eV (21%) in RPBE. Of 8 differences over 0.3 eV between those cases, r²SCAN+rVV10 had the right sign in 8, and was off by 0.63 eV (39%) on average. Most of the references rest on desorption peaks with an assumed prefactor, and are uncertain by about 15%. The largest misses, on diamond, are each for one mechanism. RPBE has no dispersion term, so can put a state that dispersion binds, as it does a large adsorbed molecule, far too high. The methods' agreement is therefore also counted without it."], "members": [{"member": "(000-1) with bilayer steps, at an atom of a step's edge and a top atom bonded to it (Si–F and C–H)", "note": "Its own record lists a doubt. Its saddle is very loose, or another motion's.", "r²SCAN+rVV10": 4.13, "HSE06-D3(BJ)": 4.02, "rev-vdW-DF2": 3.85, "RPBE": 3.59, "ωB97M-V": 4.21}, {"member": "(0001) with bilayer steps, at an atom of a step's edge and a top atom bonded to it (C–F and Si–H)", "r²SCAN+rVV10": 3.23, "HSE06-D3(BJ)": 3.4, "rev-vdW-DF2": 2.99, "RPBE": 2.98, "ωB97M-V": 3.58}], "agreement": {"margin": 0.03, "all methods but RPBE": {"on_each_member's_sign": {"agree": 2, "disagree": 0}, "on_each_pair's_order": {"agree": 1, "disagree": 0}}, "all methods": {"on_each_member's_sign": {"agree": 2, "disagree": 0}, "on_each_pair's_order": {"agree": 1, "disagree": 0}}, "HSE06-D3(BJ) against r²SCAN+rVV10": {"on_each_member's_sign": {"agree": 2, "disagree": 0}, "on_each_pair's_order": {"agree": 1, "disagree": 0}, "mean_difference": 0.03, "mean_absolute_difference_as_percent_of_the_mean_size": 3.8, "mean_absolute_difference_in_changes_between_members_as_percent_of_their_mean_size": 31.1}, "rev-vdW-DF2 against r²SCAN+rVV10": {"on_each_member's_sign": {"agree": 2, "disagree": 0}, "on_each_pair's_order": {"agree": 1, "disagree": 0}, "mean_difference": -0.26, "mean_absolute_difference_as_percent_of_the_mean_size": 7.1, "mean_absolute_difference_in_changes_between_members_as_percent_of_their_mean_size": 4.4}, "ωB97M-V against r²SCAN+rVV10": {"on_each_member's_sign": {"agree": 2, "disagree": 0}, "on_each_pair's_order": {"agree": 1, "disagree": 0}, "mean_difference": 0.215, "mean_absolute_difference_as_percent_of_the_mean_size": 5.8, "mean_absolute_difference_in_changes_between_members_as_percent_of_their_mean_size": 30.0}, "RPBE against r²SCAN+rVV10": {"on_each_member's_sign": {"agree": 2, "disagree": 0}, "on_each_pair's_order": {"agree": 1, "disagree": 0}, "mean_difference": -0.395, "mean_absolute_difference_as_percent_of_the_mean_size": 10.7, "mean_absolute_difference_in_changes_between_members_as_percent_of_their_mean_size": 32.2}}}, {"quantity": "the largest rise on the whole way from the reactants to the products, any desorption included, in eV", "methods_and_checks": ["Plane-wave PAW DFT on slabs in the DFT code, with no zero-point terms. A learned potential proposed the structures, r²SCAN+rVV10 converged them, and any other method is a single point on those. This sort of step missed our check against measurements. Against 6 measured barriers to the desorption of H₂ from Si, Ge and diamond, and of HCl and HBr from Ge, with zero-point terms added and the lowest of our mechanisms for each, r²SCAN+rVV10 was off by 0.33 eV on average (15% of their mean size), and too high in 4. On the same structures the error was 0.34 eV (15%) in HSE06-D3(BJ), 0.43 eV (19%) in rev-vdW-DF2, 0.49 eV (21%) in RPBE. Of 8 differences over 0.3 eV between those cases, r²SCAN+rVV10 had the right sign in 8, and was off by 0.63 eV (39%) on average. Most of the references rest on desorption peaks with an assumed prefactor, and are uncertain by about 15%. The largest misses, on diamond, are each for one mechanism. RPBE has no dispersion term, so can put a state that dispersion binds, as it does a large adsorbed molecule, far too high. The methods' agreement is therefore also counted without it."], "members": [{"member": "(000-1) with bilayer steps, at an atom of a step's edge and a top atom bonded to it (Si–F and C–H)", "note": "Its own record lists a doubt.", "r²SCAN+rVV10": 4.45, "HSE06-D3(BJ)": 4.34, "rev-vdW-DF2": 4.16, "RPBE": 3.74, "ωB97M-V": 4.49}, {"member": "(0001) with bilayer steps, at an atom of a step's edge and a top atom bonded to it (C–F and Si–H)", "r²SCAN+rVV10": 3.23, "HSE06-D3(BJ)": 3.4, "rev-vdW-DF2": 2.99, "RPBE": 2.98, "ωB97M-V": 3.58}], "agreement": {"margin": 0.03, "all methods but RPBE": {"on_each_member's_sign": {"agree": 2, "disagree": 0}, "on_each_pair's_order": {"agree": 1, "disagree": 0}}, "all methods": {"on_each_member's_sign": {"agree": 2, "disagree": 0}, "on_each_pair's_order": {"agree": 1, "disagree": 0}}, "HSE06-D3(BJ) against r²SCAN+rVV10": {"on_each_member's_sign": {"agree": 2, "disagree": 0}, "on_each_pair's_order": {"agree": 1, "disagree": 0}, "mean_difference": 0.03, "mean_absolute_difference_as_percent_of_the_mean_size": 3.6, "mean_absolute_difference_in_changes_between_members_as_percent_of_their_mean_size": 23.0}, "rev-vdW-DF2 against r²SCAN+rVV10": {"on_each_member's_sign": {"agree": 2, "disagree": 0}, "on_each_pair's_order": {"agree": 1, "disagree": 0}, "mean_difference": -0.265, "mean_absolute_difference_as_percent_of_the_mean_size": 6.9, "mean_absolute_difference_in_changes_between_members_as_percent_of_their_mean_size": 4.1}, "ωB97M-V against r²SCAN+rVV10": {"on_each_member's_sign": {"agree": 2, "disagree": 0}, "on_each_pair's_order": {"agree": 1, "disagree": 0}, "mean_difference": 0.195, "mean_absolute_difference_as_percent_of_the_mean_size": 5.1, "mean_absolute_difference_in_changes_between_members_as_percent_of_their_mean_size": 25.4}, "RPBE against r²SCAN+rVV10": {"on_each_member's_sign": {"agree": 2, "disagree": 0}, "on_each_pair's_order": {"agree": 1, "disagree": 0}, "mean_difference": -0.48, "mean_absolute_difference_as_percent_of_the_mean_size": 12.5, "mean_absolute_difference_in_changes_between_members_as_percent_of_their_mean_size": 37.7}}}, {"quantity": "the reaction energy, in eV", "methods_and_checks": ["Plane-wave PAW DFT on slabs in the DFT code, with no zero-point terms. A learned potential proposed the structures, r²SCAN+rVV10 converged them, and any other method is a single point on those. This sort of step missed our check against measurements. Against 6 measured barriers to the desorption of H₂ from Si, Ge and diamond, and of HCl and HBr from Ge, with zero-point terms added and the lowest of our mechanisms for each, r²SCAN+rVV10 was off by 0.33 eV on average (15% of their mean size), and too high in 4. On the same structures the error was 0.34 eV (15%) in HSE06-D3(BJ), 0.43 eV (19%) in rev-vdW-DF2, 0.49 eV (21%) in RPBE. Of 8 differences over 0.3 eV between those cases, r²SCAN+rVV10 had the right sign in 8, and was off by 0.63 eV (39%) on average. Most of the references rest on desorption peaks with an assumed prefactor, and are uncertain by about 15%. The largest misses, on diamond, are each for one mechanism. RPBE has no dispersion term, so can put a state that dispersion binds, as it does a large adsorbed molecule, far too high. The methods' agreement is therefore also counted without it."], "members": [{"member": "(000-1) with bilayer steps, at an atom of a step's edge and a top atom bonded to it (Si–F and C–H)", "note": "Its own record lists a doubt.", "r²SCAN+rVV10": 4.45, "HSE06-D3(BJ)": 4.34, "rev-vdW-DF2": 4.16, "RPBE": 3.74, "ωB97M-V": 4.49}, {"member": "(0001) with bilayer steps, at an atom of a step's edge and a top atom bonded to it (C–F and Si–H)", "r²SCAN+rVV10": 1.44, "HSE06-D3(BJ)": 1.33, "rev-vdW-DF2": 1.37, "RPBE": 0.95, "ωB97M-V": 1.44}], "agreement": {"margin": 0.03, "all methods but RPBE": {"on_each_member's_sign": {"agree": 2, "disagree": 0}, "on_each_pair's_order": {"agree": 1, "disagree": 0}}, "all methods": {"on_each_member's_sign": {"agree": 2, "disagree": 0}, "on_each_pair's_order": {"agree": 1, "disagree": 0}}, "HSE06-D3(BJ) against r²SCAN+rVV10": {"on_each_member's_sign": {"agree": 2, "disagree": 0}, "on_each_pair's_order": {"agree": 1, "disagree": 0}, "mean_difference": -0.11, "mean_absolute_difference_as_percent_of_the_mean_size": 3.7, "mean_absolute_difference_in_changes_between_members_as_percent_of_their_mean_size": 0.0}, "rev-vdW-DF2 against r²SCAN+rVV10": {"on_each_member's_sign": {"agree": 2, "disagree": 0}, "on_each_pair's_order": {"agree": 1, "disagree": 0}, "mean_difference": -0.18, "mean_absolute_difference_as_percent_of_the_mean_size": 6.1, "mean_absolute_difference_in_changes_between_members_as_percent_of_their_mean_size": 7.3}, "ωB97M-V against r²SCAN+rVV10": {"on_each_member's_sign": {"agree": 2, "disagree": 0}, "on_each_pair's_order": {"agree": 1, "disagree": 0}, "mean_difference": 0.02, "mean_absolute_difference_as_percent_of_the_mean_size": 0.7, "mean_absolute_difference_in_changes_between_members_as_percent_of_their_mean_size": 1.3}, "RPBE against r²SCAN+rVV10": {"on_each_member's_sign": {"agree": 2, "disagree": 0}, "on_each_pair's_order": {"agree": 1, "disagree": 0}, "mean_difference": -0.6, "mean_absolute_difference_as_percent_of_the_mean_size": 20.4, "mean_absolute_difference_in_changes_between_members_as_percent_of_their_mean_size": 7.3}}}]}